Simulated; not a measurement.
{"formula": "Sr3CeTh2As6", "space_group": "C2/m", "property": "Bader charges", "method": {"name": "r²SCAN+rVV10, with Bader's analysis of the density", "program": "our DFT code", "known_error": "In our tests on over 100 crystals, our DFT code's and VASP's mean charges of an element differed by 0.01 e in the median, and by about 0.3 e at most, in perchlorates, where our DFT code's match a calculation with all the electrons."}, "notes": ["A Bader charge is not an oxidation state: in a salt it's usually smaller, and in an alloy it also counts how the atoms share the space.", "Our own script averages the atoms' charges, and gives any maximum of the density on a bond between two like atoms of a non-metal or metalloid to those atoms.", "The values leave out spin–orbit coupling.", "The remaining notes are on the crystal's structure and ground state.", "r²SCAN leaves the 4f electron of trivalent Ce at the Fermi level, which can make an insulator a metal. A partly filled 4f shell has several states in r²SCAN, and a calculation can end in one that is up to 0.1 eV per atom above the lowest."], "caution": "The crystal's structure or ground state is in some doubt; see the notes after the results.", "structure": {"cell": {"a": 7.502, "b": 12.998, "c": 7.562, "beta": 109.31}, "sites": [["Sr", "2a", 0, 0, 0], ["Sr", "4g", 0, 0.3331, 0], ["Ce", "2d", 0, 0.5, 0.5], ["Th", "4h", 0, 0.1666, 0.5], ["As", "4i", 0.2455, 0, 0.7252], ["As", "8j", 0.24, 0.3351, 0.7255]], "relaxed_in": "r²SCAN+rVV10", "starting_structure": "a calculated one from the Alexandria database"}, "values": {"mean_charges_e": {"Sr": 1.43, "Ce": 1.69, "Th": 2.02, "As": -1.67}, "mean_basin_volumes_Å3": {"Sr": 19.9, "Ce": 20.8, "Th": 23.3, "As": 36.8}}, "ground_state": {"method": "r²SCAN+rVV10", "program": "our DFT code", "energy_above_hull_meV_per_atom": 1, "magnetic_order": "none"}, "notes_on_the_results": {"notes": ["The remaining notes are on the crystal's structure and ground state.", "At its size, the gap in r²SCAN+rVV10 is typically 20 to 40% too narrow, by our tests, and can be under half the real one.", "Its Ce comes out tetravalent, with no moment, which is doubtful in a compound without N, O, F or Cl: in our tests Ce was trivalent in all 30 such compounds that had a gap and a measured structure, though most of their formulas ask for that. So the real crystal, if it exists, may have moments on Ce, and then a narrower gap or none, whatever the method's usual error."]}, "run_times": {"this_property": ["Our DFT code, r²SCAN+rVV10 single point with Bader charges (12 atoms, 5×5×5 k-mesh): 34 s on 16 vCPUs (Intel Xeon)."]}}